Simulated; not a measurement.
{"formula": "Cs4Au2HI", "space_group": "Cmcm", "property": "electric field gradients and quadrupole couplings", "method": {"name": "r²SCAN+rVV10", "program": "dft", "known_error": "These runs use's own PAW data, which differ from the ground state's."}, "notes": ["The gradients are for atoms at rest. Vzz is the tensor's principal value of largest size. A coupling is the size of eQVzz/h, for the isotope's tabulated quadrupole moment Q (Stone, IAEA, INDC(NDS)-0833, 2021). A site's number counts its element's sites in the structure's order.", "Spin–orbit coupling is left out, which can move the gradients at and beside Au and I. In our tests it moved some heavy elements' by next to nothing, and Bi's in Bi₂Se₃ by over half.", "Our tests had no ²H.", "The remaining notes are on the crystal's structure and ground state.", "In our tests on compounds of Rh, Ir, Pd, Pt or Au with oxygen or a halogen, the gap in r²SCAN+rVV10 was typically 30 to 50% narrower than HSE06's, which may itself be too wide.", "With spin–orbit coupling a gap in r²SCAN+rVV10 is usually too narrow, so it needn't be nearer the real one than the gap without."], "caution": "Some of these results are doubtful; see the notes after them.", "values": {"sites": {"Cs1": {"Vzz_1e21_V_per_m2": 6.36, "asymmetry": 0.12, "isotope": "133Cs", "quadrupole_coupling_size_MHz": 0.528, "highest_NQR_line_MHz": 0.113}, "Cs2": {"Vzz_1e21_V_per_m2": 1.85, "asymmetry": 0.64, "isotope": "133Cs", "quadrupole_coupling_size_MHz": 0.154, "highest_NQR_line_MHz": 0.032}, "Cs3": {"Vzz_1e21_V_per_m2": 6.47, "asymmetry": 0.83, "isotope": "133Cs", "quadrupole_coupling_size_MHz": 0.537, "highest_NQR_line_MHz": 0.106}, "Au": {"Vzz_1e21_V_per_m2": 3.44, "asymmetry": 0.38, "Vzz_axis": "along a", "isotope": "197Au", "quadrupole_coupling_size_MHz": 45.5, "highest_NQR_line_MHz": 23.3}, "H": {"Vzz_1e21_V_per_m2": -0.037, "asymmetry": 0.0, "isotope": "2H", "quadrupole_coupling_size_MHz": 0.0025, "highest_NQR_line_MHz": 0.0019}, "I": {"Vzz_1e21_V_per_m2": 2.74, "asymmetry": 0.79, "isotope": "127I", "quadrupole_coupling_size_MHz": 45.6, "highest_NQR_line_MHz": 12.5}}}, "structure": {"cell": {"a": 5.847, "b": 17.66, "c": 12.131}, "sites": [["Cs", "4a", 0, 0, 0], ["Cs", "4c", 0, 0.5124, 0.25], ["Cs", "8f", 0, 0.2081, 0.5949], ["Au", "8f", 0, 0.393, 0.0125], ["H", "4c", 0, 0.9295, 0.25], ["I", "4c", 0, 0.1778, 0.25]], "relaxed_in": "r²SCAN+rVV10", "starting_structure": "a calculated one from the Alexandria database"}, "ground_state": {"method": "r²SCAN+rVV10", "program": "dft", "energy_above_hull_meV_per_atom": 73, "magnetic_order": "none"}, "notes_on_the_results": {"notes": ["By Löwdin's projections in the DFT code, Au's d orbitals hold 9.80 electrons, and dxy + dx²−y² − (dxz + dyz)/2 − dz² is +0.01, with z along the axis of Vzz. These counts move charge from anions to cations, so they compare only between sites with like neighbours, and to about 0.03 electron. A positive imbalance makes Vzz more positive, but uneven p orbitals, which aren't counted, often outweigh it.", "The gradient at Au is less sure than the known error says. Those of linear gold(I) were 11 to 38% too small, and those of square-planar gold(III) up to 1.9 mm/s off, most of all where the measured one is near zero.", "Where the asymmetry is near 1, Vzz's sign and axis say little.", "The remaining notes are on the crystal's structure and ground state.", "The crystal's relaxation moved far from the starting structure."]}, "run_times": {"this_property": ["r²SCAN+rVV10 single point with electric field gradients (16 atoms, 81 k-points): 49 s on 4 vCPUs (Intel Xeon).", "r²SCAN+rVV10 single point (16 atoms, 81 k-points): 26 s on 16 vCPUs (Intel Xeon).", "Together these used 10 vCPU-minutes."]}}